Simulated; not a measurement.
{"formula": "La2Ag2O2TeSe", "space_group": "P4mm", "property": "Seebeck coefficient against doping and temperature", "of": {"carriers": "electrons"}, "method": {"name": "Boltzmann equation at a constant relaxation time, on HSE06's bands with spin–orbit coupling, as our own script fitted them to its levels and r²SCAN's", "program": "The DFT code and BoltzTraP2 26.3.1", "known_error": "In our only tests with gaps over 1 eV in r²SCAN, on three oxides and TiCoSb, whose gaps reach 2.2 eV, it fell short of all 14 measured coefficients, typically by a third. Our checks add no k-points between the lines that a note describes, so a value can occasionally be off by several times what they show, above all where many bands cross near an edge, as in a supercell."}, "notes": ["Each mass is that of one parabolic band with as many electrons and the same conductivity or Seebeck coefficient.", "The values without an axis are for grains of all orientations side by side.", "While one sign of carrier conducts, the coefficient depends on how the relaxation time changes with energy, and not on its length. The second set of values has scattering in proportion to the density of states, which in doped crystals missed measurements by more, nearly always falling short, and sometimes had the wrong sign.", "Doping only moves the Fermi level in the static crystal's bands, which is crude at 10²¹ per cm³. Phonon drag and polarons are left out, and whether the crystal can be so doped or so heated isn't calculated.", "The remaining notes are on the crystal's structure and ground state.", "r²SCAN puts Cu's and Ag's filled d levels too high, so such a compound's gap is typically 0.6 to 1.1 eV too narrow, and can close.", "With spin–orbit coupling a gap in r²SCAN is usually too narrow, so it needn't be nearer the real one than the gap without."], "caution": "Some of these results are doubtful; see the notes after them.", "structure": {"cell": {"a": 4.183, "c": 9.701}, "sites": [["Ag", "2c", 0.5, 0, 0], ["La", "1a", 0, 0, 0.3555], ["La", "1b", 0.5, 0.5, 0.5995], ["O", "2c", 0.5, 0, 0.4788], ["Te", "1a", 0, 0, 0.7943], ["Se", "1b", 0.5, 0.5, 0.1888]], "relaxed_in": "r²SCAN", "starting_structure": "a calculated one from the Open Quantum Materials Database"}, "values": {"net_doping_per_cm3": [1e+18, 1e+19, 1e+20, 1e+21], "seebeck_coefficient_microvolt_per_K": {"300 K": [-334, -153, -45, null], "600 K": [-428, -237, -87, null], "900 K": [-489, -295, -131, null]}, "seebeck_coefficient_with_scattering_by_density_of_states_microvolt_per_K": {"300 K": [-285, -108, -15, null], "600 K": [-370, -180, -35, null], "900 K": [-423, -228, -61, null]}, "seebeck_coefficient_by_axis_microvolt_per_K": {"a": {"300 K": [-334, -153, -45, null], "600 K": [-429, -237, -88, null], "900 K": [-490, -296, -132, null]}, "c": {"300 K": [-334, -152, -43, null], "600 K": [-427, -235, -83, null], "900 K": [-487, -292, -127, null]}}, "conductivity_over_relaxation_time_1e18_per_ohm_m_s": {"300 K": [0.091, 0.88, 6.9, null], "600 K": [0.081, 0.79, 6.4, null], "900 K": [0.071, 0.69, 5.7, null]}, "conductivity_over_relaxation_time_by_axis_1e18_per_ohm_m_s": {"a": {"300 K": [0.094, 0.9, 7.1, null], "600 K": [0.084, 0.82, 6.7, null], "900 K": [0.073, 0.71, 5.9, null]}, "c": {"300 K": [0.086, 0.83, 6.4, null], "600 K": [0.077, 0.74, 5.9, null], "900 K": [0.066, 0.64, 5.2, null]}}, "undoped_seebeck_coefficient_microvolt_per_K": {"900 K": -351}, "undoped_seebeck_coefficient_with_scattering_by_density_of_states_microvolt_per_K": {"900 K": -856}, "undoped_seebeck_coefficient_by_axis_microvolt_per_K": {"a": {"900 K": -171}, "c": {"900 K": -960}}, "undoped_conductivity_over_relaxation_time_1e18_per_ohm_m_s": {"900 K": 3.9e-05}, "undoped_conductivity_over_relaxation_time_by_axis_1e18_per_ohm_m_s": {"a": {"900 K": 4.5e-05}, "c": {"900 K": 2.7e-05}}, "undoped_carriers_of_each_sign_per_cm3": {"900 K": 370000000000000.0}, "fermi_level_above_the_conduction_band_bottom_eV": {"300 K": [-0.03, 0.04, 0.23, null], "600 K": [-0.13, 0.0, 0.21, null], "900 K": [-0.25, -0.06, 0.18, null]}, "conductivity_mass_in_electron_masses": {"300 K": [0.31, 0.32, 0.41, null], "600 K": [0.35, 0.36, 0.44, null], "900 K": [0.4, 0.41, 0.5, null]}, "seebeck_mass_in_electron_masses": {"300 K": [0.29, 0.29, 0.32, null], "600 K": [0.3, 0.3, 0.33, null], "900 K": [0.32, 0.33, 0.36, null]}, "highest_power_factor_over_relaxation_time_1e10_W_per_m_K2_s": {"300 K": 2.1, "600 K": 5.5, "900 K": 16}, "doping_at_that_power_factor_per_cm3": {"300 K": 1e+19, "600 K": 4e+19, "900 K": 9e+20}, "seebeck_coefficient_at_that_power_factor_microvolt_per_K": {"300 K": -133, "600 K": -142, "900 K": -85}, "with_a_coefficient_of_at_least_100_microvolt_per_K": {"highest_power_factor_over_relaxation_time_1e10_W_per_m_K2_s": {"900 K": 9.7}, "doping_at_that_power_factor_per_cm3": {"900 K": 9e+19}, "seebeck_coefficient_at_that_power_factor_microvolt_per_K": {"900 K": -139}}, "gap_of_these_bands_eV": 1.84}, "ground_state": {"method": "r²SCAN", "program": "dft", "energy_above_hull_meV_per_atom": 3, "magnetic_order": "none"}, "notes_on_the_results": {"notes": ["The bands are r²SCAN's, corrected by a fit to HSE06's own levels at 40 k-points. Near the edges the fit misses a point that is left out of it by about 4 meV, on average.", "The bands have a gap of 1.84 eV, against a gap of 1.45 eV in r²SCAN with spin–orbit coupling. HSE06 places f bands only roughly, so these results would be unreliable if the narrow f bands of La lay near a band edge, which this calculation doesn't tell.", "Within 0.3 eV of their bottom, the conduction bands have minima at Γ (one valley).", "The sums count the calculated bands' states within 1.2 eV of the band edges, with BoltzTraP2's limit on the Fermi function's argument (fd._FD_XMAX) set to 60. For the second set, our script finds the mean squared velocity at each energy in bins of 0.005 meV, on up to eight randomly shifted k-meshes.", "BoltzTraP2 interpolated the bands from 537 k-points that symmetry leaves distinct, and misses further points near the edges by about 1 meV. The crystal's lattice planes lie up to 9.7 Å apart, so each k-point near a band edge was put on a line of 16 across the zone, at right angles to those planes. As a check, the sums were repeated with lines of half as many, and with a Fourier series that is smoother from one line to the next, each time with other random shifts. That changes the given tables of Seebeck coefficients and conductivities by 1% or less, with a coefficient's size taken as at least 86 μV/K and at most 500.", "The undoped values hang on the gap, and the coefficient above all on the assumption that electrons and holes have the same relaxation time. At 900 K they hold only for a perfect crystal, since a real one's defects can outnumber so few carriers. At 300 and 600 K so few carriers cross the gap that they aren't given.", "A null Seebeck coefficient at one doping is where the Fermi level would lie over 0.5 eV beyond the gap, which wasn't calculated.", "The highest power factor is sought among the dopings of 10¹⁷ to 10²¹ per cm³ that give the coefficient the carriers' own sign, and leave the Fermi level within 0.5 eV of the gap. At 900 K it is still rising at one of those limits. At 900 K its coefficient is under 100 μV/K in size, so the carriers' own conduction of heat would leave a poor thermoelectric."]}, "run_times": {"this_property": ["r²SCAN+SOC single point with band energies, 3 runs (8 atoms, 64 k-points): from 15 s (bands at 71 k-points) to 20 s (bands at 46 k-points) on 16 vCPUs, summing to 52 s.", "r²SCAN+SOC single point with band energies, 3 runs (8 atoms, 64 k-points): from 39 s (bands at 9 k-points) to 55 s (bands at 10 k-points) on 4 vCPUs (Intel Xeon), summing to 2.2 min.", "Gaussian-process model of a hybrid's correction to the bands, 3 runs: 1 s each on 4 vCPUs (AMD EPYC), summing to 3 s.", "HSE06+SOC single point with band energies, 2 runs (8 atoms, 32 k-points, light settings): 61 s (bands at 12 k-points) and 99 s (bands at 18 k-points) on 16 vCPUs (AMD EPYC).", "r²SCAN+SOC single point with band energies, 3 runs (8 atoms, 64 k-points): from 74 s (bands at 130 k-points) to 96 s (bands at 131 k-points) on 16 vCPUs (Intel Xeon), summing to 4.3 min.", "BoltzTraP2, band interpolation and Boltzmann transport, 3 runs (8 atoms, 8 bands): from 17 s (291 irreducible k-points) to 21 s (537 irreducible k-points) on 4 vCPUs (AMD EPYC), summing to 59 s.", "BoltzTraP2, band interpolation and search for valleys (8 atoms, 8 bands, 151 irreducible k-points): 3 s on 4 vCPUs (AMD EPYC).", "Together these used 2.3 vCPU-hours."]}}